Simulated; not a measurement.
{"formula": "TlCu2ZrF8", "space_group": "C2/m", "property": "plasma frequency and Fermi velocity", "method": {"name": "r²SCAN+U (U = 3 eV on Cu)", "program": "The DFT code and BoltzTraP2 26.3.1", "known_error": "In our tests on 28 metals, its plasma frequencies missed the measured ones by 13% in the median and were mostly too high, most of all in the magnets Fe and FeSn, at 1.7 and 2.6 times the measured."}, "notes": ["BoltzTraP2 interpolated the bands from 826 irreducible k-points. The sums over the Fermi surface are at 300 K, without spin–orbit coupling. The plasma frequency is Drude's, unscreened. All electrons are taken to have one mean free path λ, which isn't calculated. Correlations that make electrons heavier are left out.", "These figures depend on the U, and this method can leave a real Mott insulator metallic.", "These are the figures of the magnetic order that is given, and can change much with that order.", "The remaining notes are on the crystal's structure and ground state.", "r²SCAN+U can choose the wrong magnetic order, or give one to a crystal that really has none."], "caution": "Some of these results are doubtful; see the notes after them.", "values": {"plasma_frequency_eV": 0.25, "rms_fermi_velocity_1e5_m_per_s": 0.41, "resistivity_times_mean_free_path_1e-16_ohm_m2": 357, "lowest_plasma_frequency_eV": 0.17, "highest_plasma_frequency_eV": 0.33, "resistivity_times_mean_free_path_along_best_axis_1e-16_ohm_m2": 221, "resistivity_times_mean_free_path_along_worst_axis_1e-16_ohm_m2": 627, "spin_polarisation_of_current_percent": -100}, "structure": {"cell": {"a": 8.105, "b": 6.425, "c": 7.885, "beta": 109.3}, "sites": [["Tl", "2a", 0, 0, 0], ["Cu", "4i", 0.4595, 0, 0.7932], ["Zr", "2c", 0, 0, 0.5], ["F", "4i", 0.2621, 0, 0.5616], ["F", "4i", 0.3401, 0, 0.9856], ["F", "8j", 0.027, 0.2171, 0.6917]], "relaxed_in": "r²SCAN+U (U = 3 eV on Cu)", "starting_structure": "a calculated one from the Alexandria database"}, "ground_state": {"method": "r²SCAN+U", "program": "dft", "energy_above_hull_meV_per_atom": 127, "magnetic_order": "ferromagnetic", "kind_of_order_is_decided_in_this_method": false}, "notes_on_the_results": {"notes": ["The plasma frequency is 0.33 eV at 16° from [101], 0.21 at 14° from [10−1] and 0.17 along b, with a root mean square of 0.25.", "The resistivity times λ is 221 × 10⁻¹⁶ Ω m² at 14° from [101], 437 at 13° from [10−1] and 627 along b, with a harmonic mean of 357.", "The mean plasma frequency is 0.00 eV for the majority spin and 0.25 eV for the minority spin, which add in squares. In these sums the two spins have 0.00 and 0.22 states per eV and atom. With one relaxation time, the current's spin polarisation is 100%, in favour of the minority spin.", "A plasma frequency under 0.2 eV may be mostly the k-mesh's noise.", "The remaining notes are on the crystal's structure and ground state.", "The lowest calculated mixture of competing phases rests on the fitted energy of Cu, with which that metal's compounds are usually off by 0.1 eV for each of its atoms, and seldom by over 0.3. Alloys and other metal-rich compounds of Cu are left out in r²SCAN+U, and one of them might lower the mixture.", "The magnetic order is undecided, since the lowest states are too close to rank with confidence.", "The ground state's Fermi level lies about 0.2 eV above a gap of about 1.9 eV, with 1 electron between them for every 12 atoms, and about 0.2 eV below a gap of about 2.1 eV, with 1 hole between them for every 12 atoms.", "The crystal comes out as a metal with its U, which suits insulators: a U favours moments, and an order of charges or orbitals that would open a gap can be missed."]}, "run_times": {"this_property": ["r²SCAN+U single point with band energies, 6 runs (12 atoms, 480 k-points, spin-polarised): from 36 s (bands at 115 k-points) to 2.0 min (bands at 320 k-points) on 16 vCPUs (Intel Xeon), summing to 6.8 min.", "BoltzTraP2, band interpolation and Boltzmann transport, 3 runs (12 atoms, 2 bands): from 2 s (115 irreducible k-points) to 4 s (826 irreducible k-points) on 4 vCPUs (AMD EPYC), summing to 8 s.", "Together these used 1.8 vCPU-hours."]}}